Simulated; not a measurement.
{"formula": "Zn2In2Ga15", "space_group": "R-3m", "property": "plasma frequency and Fermi velocity", "method": {"name": "r²SCAN", "program": "The DFT code and BoltzTraP2 26.3.1", "known_error": "In our tests on 28 metals, its plasma frequencies missed the measured ones by 13% in the median and were mostly too high, most of all in the magnets Fe and FeSn, at 1.7 and 2.6 times the measured."}, "notes": ["BoltzTraP2 interpolated the bands from 3984 irreducible k-points. The sums over the Fermi surface are at 300 K, without spin–orbit coupling. The plasma frequency is Drude's, unscreened. All electrons are taken to have one mean free path λ, which isn't calculated. Correlations that make electrons heavier are left out."], "caution": "The crystal's structure or ground state is in some doubt; see the notes after the results.", "values": {"plasma_frequency_eV": 5.88, "rms_fermi_velocity_1e5_m_per_s": 8.25, "resistivity_times_mean_free_path_1e-16_ohm_m2": 12.4, "lowest_plasma_frequency_eV": 5.66, "highest_plasma_frequency_eV": 6.31, "resistivity_times_mean_free_path_along_best_axis_1e-16_ohm_m2": 11.5, "resistivity_times_mean_free_path_along_worst_axis_1e-16_ohm_m2": 12.9}, "structure": {"cell": {"a": 9.409, "c": 14.599}, "sites": [["Zn", "6c", 0, 0, 0.1951], ["In", "6c", 0, 0, 0.3921], ["Ga", "9d", 0.5, 0, 0.5], ["Ga", "18f", 0.2674, 0, 0], ["Ga", "18h", 0.1713, 0.8287, 0.4394]], "relaxed_in": "r²SCAN", "starting_structure": "a calculated one from the Alexandria database"}, "ground_state": {"method": "r²SCAN", "program": "dft", "energy_above_hull_meV_per_atom": 139, "magnetic_order": "none"}, "notes_on_the_results": {"notes": ["The plasma frequency is 5.66 eV in the ab plane and 6.31 along c, with a root mean square of 5.88. On their own k-mesh, these sums have 0.38 states per eV and atom at the Fermi level.", "The resistivity times λ is 12.9 × 10⁻¹⁶ Ω m² in the ab plane and 11.5 along c, with a harmonic mean of 12.4.", "The remaining notes are on the crystal's structure and ground state.", "The crystal's relaxation moved far from the starting structure."]}, "run_times": {"this_property": ["r²SCAN single point with band energies, 13 runs (19 atoms, 175 k-points): from 12 s (bands at 31 k-points) to 4.1 min (bands at 1,328 k-points) on 16 vCPUs (Intel Xeon), summing to 21 min.", "BoltzTraP2, band interpolation and Boltzmann transport, 5 runs (19 atoms, 10 bands): from 3 s (31 irreducible k-points) to 12 s (1,243 irreducible k-points) on 4 vCPUs (AMD EPYC), summing to 32 s.", "BoltzTraP2, band interpolation and Boltzmann transport (19 atoms, 10 bands, 3,984 irreducible k-points): 55 s on 32 vCPUs (AMD EPYC).", "Together these used 6.2 vCPU-hours."]}}